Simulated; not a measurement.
{"formula": "Sr2InRhO5", "space_group": "Cmc2_1", "property": "band gap under pressure", "method": {"name": "r²SCAN, from cells of slightly less and more volume with the shape and atoms relaxed, at 0 K", "program": "dft", "known_error": "In our tests of r²SCAN on nine mostly stiff crystals without moments, the gap's dE/d ln V was on average 1.0 eV from the measured one and its dE/dP 7 meV per GPa, though a soft crystal's error per GPa can be many times that."}, "notes": ["The remaining notes are on the crystal's structure and ground state.", "The gap of an oxide of Zn, Cd, In or tetravalent Sn in r²SCAN is often half the real one."], "caution": "Some of these results are doubtful; see the notes after them.", "values": {"gap_slope_with_pressure_meV_per_GPa": -4.9, "gap_slope_with_log_volume_eV": 0.4, "least_direct_gap_slope_with_log_volume_eV": null, "hydrostatic_bulk_modulus_GPa": 82.6}, "structure": {"cell": {"a": 3.384, "b": 13.609, "c": 10.876}, "sites": [["Sr", "4a", 0, 0.0995, 0], ["Sr", "4a", 0, 0.1437, 0.3722], ["In", "4a", 0, 0.4598, 0.2123], ["Rh", "4a", 0, 0.2239, 0.6383], ["O", "4a", 0, 0.0739, 0.6096], ["O", "4a", 0, 0.2732, 0.0191], ["O", "4a", 0, 0.2999, 0.253], ["O", "4a", 0, 0.3795, 0.6714], ["O", "4a", 0, 0.5009, 0.3915]], "relaxed_in": "r²SCAN", "starting_structure": "a calculated one from the Alexandria database"}, "ground_state": {"method": "r²SCAN", "program": "dft", "energy_above_hull_meV_per_atom": 114, "band_gap_eV": 1.41, "magnetic_order": "none"}, "notes_on_the_results": {"notes": ["With 2% less and more volume (steps of 0.02 in ln V), and the shape and atoms relaxed, the pressure changes by +1.60 and −1.71 GPa, which is a bulk modulus of 82.6 GPa. Each 1% of volume changes a by 0.17%, b by −0.01% and c by 0.84%.", "The r²SCAN gap changes by −9 meV when squeezed and by +7 meV when stretched, so dE/d ln V is 0.40 eV and dE/dP is −4.9 meV per GPa.", "The least direct gap changes by −7 meV when squeezed and by −2 meV when stretched. Those make no single slope. The squeezed side alone gives a dE/d ln V of 0.33 eV and the stretched side −0.09, and neither counts as a result.", "A slope of under 1 eV in the volume is within the method's error, so even its sign is unsure."]}, "run_times": {"this_property": ["r²SCAN relaxation in a fixed cell, 8 runs (18 atoms, 180 k-points): from 16 s (1 step) to 42 s (4 steps) on 16 vCPUs, summing to 4.2 min.", "r²SCAN single point with band energies, 3 runs (18 atoms, bands at 29 k-points): from 22 s (48 k-points) to 32 s (81 k-points) on 4 vCPUs (Intel Xeon), summing to 78 s.", "Together these used 72 vCPU-minutes."]}}